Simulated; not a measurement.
{"step": "Rh(C2H4)2(Cp)* → Rh(C2H4)(Cp)* + C2H4*", "abbreviations": {"Cp": "cyclopentadienyl, C5H5"}, "face": "MnP-type RhSi(011)", "about": "Part of a network of reactions for the thermal atomic layer deposition of RhSi on itself. The slab was cut from the crystal at rev-vdW-DF2's lattice (a = 5.570, b = 3.107, c = 6.393 Å), and is 7.0 Å thick, with its lowest 50% of atoms held and Si outermost. In rev-vdW-DF2 it had the lowest surface energy of 38 endings of 9 low-index faces that aren't polar, each in its smallest cell, at chemical potentials midway between those of the film's equilibria with its two neighbouring solids. In rev-vdW-DF2's tests of this slab with Cl, CO and an adatom, a finer k-mesh than the energies' moved an energy of adsorption by up to 0.02 eV (1.2%), and more held layers by 0.05 eV (3.8%), where the percentages are of those energies' mean size. The film is taken to be this form of the crystal, though it may grow in another, or be amorphous.", "method": "Plane-wave PAW DFT in our DFT code. rev-vdW-DF2 made the structures and vibrations, from starts that learned potentials proposed, and r²SCAN+rVV10, optB88-vdW and RPBE are single points on those structures. optB88-vdW is close kin to rev-vdW-DF2, so their agreement shows little, and RPBE has no dispersion, so it binds large fragments too weakly. A star marks what is adsorbed. Each fragment is alone in its cell on a clean face, where a film that grows is crowded and rough. Energies are electronic, with no zero-point energy unless they say so. The slab is Rh48Si48, with its lowest 48 atoms held, in a cell of 1.58 nm² by 25 Å, with a dipole correction. Its k-mesh is 2×2 shifted for structures and 2×2 shifted for energies, which are extrapolated from a Gaussian smearing of 0.2 eV. Each energy had a search for lower electronic states. rev-vdW-DF2's also tested for a magnet, and the other methods have spin only where it found one. Wavenumbers are with the slab held still, so by the reduced mass the stretch of a bond to one of its atoms is too low, by up to about half where that atom is much the lighter. Reactants and products are each at their lowest found, and apart, from runs that aren't among those timed here. For a metal complex that any cycle doses, a whole silane, H2, O2, O3 and N2O, that is only among the forms in which it lands from the gas. Free molecules and solids were relaxed in rev-vdW-DF2 too, in cells and meshes of their own, and each method has one cutoff for them and the slab. Atoms count as bonded within 1.22 times the sum of their covalent radii plus 0.1 Å, and hollows of different stacking aren't told apart.", "search": "The learned potential PET-MAD began 32 scans, and refined the lowest, which it also tried at 24 other places. Another learned potential climbed from 32 copies of the lowest tops. DFT tried 4 of the lowest paths, and a lower one may exist. Moves between sites and conformers are taken to be faster than the step. One calculator jumped between all these structures, which is the likely cause of any warning on its trajectory's energy.", "known_errors": ["Against 15 barriers of small molecules on Ru, Rh, Ir and NiAl, derived from measurements (three are those of functionals that match molecular beams, one of them RPBE), the mean absolute error was 0.41 eV (46% of the mean size) in rev-vdW-DF2, 0.50 (55%) in r²SCAN+rVV10, 0.35 (39%) in optB88-vdW and 0.16 (18%) in RPBE. On average rev-vdW-DF2 put the 7 from the gas 0.56 eV (77%) too low, the 5 splittings on the surface 0.29 eV (31%) too low and the 3 recombinations 0.28 eV (22%) too high. In rev-vdW-DF2, 29 differences between them of over 0.2 eV (0.87 on average) were 58% off, and 86% had the right sign. So rev-vdW-DF2 missed our pass mark (0.2 eV and 25%, with differences under 50% off and 85% right in sign). RPBE met it. Trends between faces are barely tested. No measured case had a halogen, a precursor or a large ligand, or was on Mo or a silicide.", "In all 26 whole reactions that were checked against tabulated enthalpies (of metal halides, carbonyls and RuO₄), all four methods put the way from the gaseous precursor to the film too far uphill, by a mean 1.6 to 1.9 eV a molecule (47% to 57% of the mean size). Their spread doesn't show this error, and how it's shared among the steps is unknown.", "A random 162 steps were searched again on PET-MAD alone, about three times as hard and from another seed. In rev-vdW-DF2 its top was over 0.1 eV lower (about 14% of a typical barrier) in 24, and that much higher in 11. Only 10 of the lower ones were converged saddles that lead to the products, and those were at most 0.5 eV lower.", "As a test of the program alone, VASP made r²SCAN+rVV10 single points on the same structures for 1099 steps of smaller fragments without spin. Its barriers differed from our DFT code's by a mean 0.004 eV (0.6% of their mean size), and by at most 0.03."], "outcome": "The top is a saddle that was converged on DFT's forces, with a negative curvature along its mode. DFT relaxations from its two sides gave the structures before and after it. Those could stop at 0.05 eV/Å, so either may be a shelf and no true minimum.", "top_above_the_reactants_eV": {"rev-vdW-DF2": 0.57, "r²SCAN+rVV10": 0.61, "optB88-vdW": 0.45, "RPBE": 0.55, "range": "0.16 eV, 29% of their mean size (0.16 eV without RPBE)"}, "top_above_the_free_molecule_eV": {"rev-vdW-DF2": -0.39, "r²SCAN+rVV10": -0.52, "optB88-vdW": -0.62, "RPBE": 0.91, "range": "1.53 eV, 251% of their mean size (0.23 eV without RPBE)", "signs": "differ, but only by RPBE's"}, "reaction_energy_eV": {"rev-vdW-DF2": -1.66, "r²SCAN+rVV10": -1.84, "optB88-vdW": -1.64, "RPBE": -1.43, "range": "0.41 eV, 25% of their mean size (0.20 eV without RPBE)", "signs": "agree"}, "rates": {"about": "By transition-state theory, at kT/h over the highest in free energy of the top and the two sides, with no tunnelling, diffusion or count of equivalent paths. Where two fragments meet, a constant is per site, and is to be multiplied by both coverages. The adsorbate's atoms vibrate harmonically on a rigid slab, with imaginary modes and those under 50 cm⁻¹ raised to that, which understates the entropy of what is loosely bound.", "°C": [200, 300, 400], "forward": {"rev-vdW-DF2_zero_point_change_to_the_top_eV": -0.1, "rev-vdW-DF2_prefactor_over_the_top_at_300_°C_per_s": "7.6e+13", "log10_rate_constant_per_s": {"rev-vdW-DF2": [8.7, 9.7, 10.4], "r²SCAN+rVV10": [8.3, 9.4, 10.2], "optB88-vdW": [10.0, 10.8, 11.3], "RPBE": [8.9, 9.9, 10.6], "range": [1.7, 1.4, 1.1], "range_without_RPBE": [1.7, 1.4, 1.1]}}, "backward": {"rev-vdW-DF2_zero_point_change_to_the_top_eV": -0.06, "rev-vdW-DF2_prefactor_over_the_top_at_300_°C_per_s": "1.9e+14", "log10_rate_constant_per_s": {"rev-vdW-DF2": [-9.1, -4.9, -2.0], "r²SCAN+rVV10": [-11.3, -6.8, -3.5], "optB88-vdW": [-7.6, -3.6, -0.9], "RPBE": [-6.3, -2.6, 0.0], "range": [5.0, 4.2, 3.5], "range_without_RPBE": [3.7, 3.2, 2.6]}}, "from_the_gas": {"about": "Of an ideal gas that is trapped at every collision, and then either leaves or takes this step, on 15 sites a nm².", "collisions_per_site_and_s_at_10_Pa": [5400.0, 4900.0, 4500.0], "log10_chance_per_collision": {"rev-vdW-DF2": [-0.3, -0.6, -0.9], "r²SCAN+rVV10": [0.0, -0.1, -0.3], "optB88-vdW": [0.0, 0.0, -0.1], "RPBE": [-13.8, -11.9, -10.6], "range": [13.8, 11.9, 10.5], "range_without_RPBE": [0.3, 0.6, 0.8]}}}, "in_rev-vdW-DF2": {"apart": {"Rh(C2H4)2(Cp)*": "Rh to 1 Si", "Rh(C2H4)(Cp)*": "Rh to 2 Rh and 2 Si", "C2H4*": "C to 1 Si (×2)"}, "along_the_path": {"before": {"eV_against_the_top_on_the_structures_mesh": -0.29, "parting_Rh1–C8_Å": 2.28, "bonded": "Rh to 1 Si"}, "top": {"eV_against_the_top_on_the_structures_mesh": 0.0, "parting_Rh1–C8_Å": 2.96, "bonded": "Rh to 1 Si"}, "after": {"eV_against_the_top_on_the_structures_mesh": -2.05, "parting_Rh1–C8_Å": 6.69, "bonded": "Rh to 2 Rh and 2 Si; C to 1 Si; C to 1 Rh"}}, "at_the_top": {"bonds_to_the_slab_Å": {"Rh1–Si(s)": [2.36]}, "own_bonds_Å": {"Rh1–C2": 2.16, "Rh1–C5": 2.15, "C2–C5": 1.4, "C8–C11": 1.34, "Rh1–C14": 2.3, "Rh1–C16": 2.23, "C14–C16": 1.42, "Rh1–C18": 2.31, "C16–C18": 1.45, "Rh1–C20": 2.38, "C18–C20": 1.41, "Rh1–C22": 2.32, "C14–C22": 1.42, "C20–C22": 1.44}, "bader_charge_e": 0.01, "bader_charges_e": {"Rh1": 0.18, "C2": -0.1, "C5": -0.11, "C8": -0.06, "C11": -0.06, "C14": -0.08, "C16": -0.08, "C18": -0.08, "C20": -0.07, "C22": -0.1}, "work_function_eV": {"clean": 4.84, "with_it": 3.94}, "largest_move_of_a_slab_atom_Å": 0.33, "wavenumbers_cm-1": "82i 32 44 49 74 80 92 104 120 124 147 160 163 197 233 268 286 294 384 463 536 552 684 746 788 791 802 803 804 820 869 883 901 916 933 942 968 975 997 1007 1031 1037 1107 1176 1198 1209 1240 1326 1327 1333 1390 1404 1413 1428 1478 1590 2965 2994 3002 3007 3067 3080 3086 3093 3117 3119 3129 3139 3152", "structure_Å": "Rh1 0.00 0.00 2.67; C2 1.90 1.03 2.67; H3 2.56 0.51 3.36; H4 2.31 1.18 1.66; C5 0.90 1.89 3.16; H6 0.52 2.69 2.52; H7 0.79 2.07 4.23; C8 -2.20 1.95 2.95; H9 -1.86 2.47 2.05; H10 -1.91 2.39 3.91; C11 -3.03 0.90 2.87; H12 -3.33 0.49 1.90; H13 -3.44 0.42 3.76; C14 -0.11 -2.30 2.70; H15 -0.07 -2.93 1.81; C16 1.01 -1.83 3.44; H17 2.05 -2.04 3.21; C18 0.51 -1.14 4.61; H19 1.12 -0.68 5.39; C20 -0.90 -1.14 4.55; H21 -1.57 -0.68 5.27; C22 -1.28 -1.81 3.34; H23 -2.30 -1.99 3.01; Si(s) -0.07 0.29 0.33"}}, "notes": ["Rh(C2H4)2(Cp)* is taken as it lands from the gas, with no full bond from its Rh to the slab. A form with one may be much lower, and may be the one in which it lands on another face.", "In RPBE the reactant lies above the free molecule at this structure, so that method's rates here mean little."], "run_times": ["a search for a fragment's poses with the learned potential PET-MAD (119 atoms): 1,437 s on 16 vCPUs (AMD EPYC).", "a search for a step's saddles with the learned potential PET-MAD (119 atoms): 2,914 s on 16 vCPUs (AMD EPYC).", "rev-vdW-DF2 search for a saddle and its ends in our DFT code, with the learned potential PET-MAD choosing the steps, 2 runs (119 atoms): 1,259 to 3,062 s each on 16 vCPUs (AMD EPYC, Intel Xeon).", "rev-vdW-DF2 relaxation of a slab in our DFT code (96 atoms): 34 s on 16 vCPUs (AMD EPYC).", "rev-vdW-DF2 single point on a slab in our DFT code, with a search for lower electronic states, 3 runs (96 to 119 atoms): 30 to 740 s each on 16 vCPUs (AMD EPYC, Intel Xeon).", "r²SCAN+rVV10 single point on a slab in our DFT code, with a search for lower electronic states, 2 runs (96 to 119 atoms): 138 to 220 s each on 16 vCPUs (AMD EPYC).", "optB88-vdW single point on a slab in our DFT code, with a search for lower electronic states, 2 runs (96 to 119 atoms): 26 to 121 s each on 16 vCPUs (AMD EPYC, Intel Xeon).", "RPBE single point on a slab in our DFT code, with a search for lower electronic states, 2 runs (96 to 119 atoms): 19 to 44 s each on 16 vCPUs (AMD EPYC, Intel Xeon).", "searches for saddles and their ends with a learned potential, and not DFT (119 atoms): 36 s on one shared H100.", "rev-vdW-DF2 force constants of an adsorbate by finite differences in our DFT code, 4 runs (119 atoms): 577 to 2,752 s each on 16 vCPUs (AMD EPYC, Intel Xeon)."]}